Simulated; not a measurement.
{"what": "Modifying a surface, as before an etch: added H, on bare diamond(100), with symmetric dimers (2×1)", "coverage": "20 H atoms in the cell, which is 19.8 per nm², or 5/4 for each (1×1) cell of the unreconstructed face", "series": "The coverage changes, through 2, 4, 8, 12, 16, 20 and 24 in the cell.", "method": "Plane-wave PAW DFT in our DFT code, with a smooth cutoff centred on 570 eV, a Γ-centred 3×3 mesh, a dipole correction, and Gaussian smearing of 0.02 eV, extrapolated to zero. Slabs and gases were relaxed in r²SCAN+rVV10. RPBE, rev-vdW-DF2 and HSE06 are single points on the r²SCAN+rVV10 structures and lattice, and of those only rev-vdW-DF2 has dispersion. The cell keeps the untreated lattice, so a modified layer can be strained. Energies have no zero-point, thermal or spin–orbit terms, and none is a barrier. Each slab's energy had a search for lower electronic states, spin-polarised ones included (a lighter one in HSE06). Each gas is the lowest of a few shapes, in each functional's own lowest spin, which needn't be the measured ground state.", "starting_surface": "C₁₂₈H₁₆, over 101.2 Å². The slab was cut from the bulk crystal, with 8 atomic layers and a back of H-ended dimers. The lowest 3 layers and their H are held. In r²SCAN+rVV10 this slab is slightly lower with weak magnetic moments, which may be an artefact of the functional.", "search": "Basin hopping with short anneals, on the learned potentials PET-MAD-XS and PET-MAD-S (1.6), which have no spin, tried 18,433 structures, with the added atoms on the surface, in its bonds and beneath it. From the lowest, 200 more were tried on another learned potential. In at least one round the lowest there didn't count, as part of its layer had come off or stood too high. The lowest structures with other added elements were also tried here, first on a learned potential. The surface's own atoms could move, but none was added or lost. A structure didn't count if a molecule had come off (but for a hydride that hydrogen bonds hold), if two like added atoms had bonded, if one lay among the held atoms, or if it stood over 6 Å above the starting top. DFT calculated 17 of them and relaxed 4, with PET-MAD-S choosing the optimiser's steps. The lowest in this cell needn't be the real surface's form, nor one that it can reach.", "known_errors": "This kind's check against measurements passed for structures, and missed for energies and levels. In r²SCAN+rVV10, 25 bond lengths of adatoms on metals, Si and Ge were off by a mean 1.3% (0.03 Å), and the commonest site was right in all 30 layers, though for I on Ni(100) the lowest structure was a rebuilt one, and not the measured overlayer. It overbound H, O, Cl and I on metals by a mean 12% of the bond to the free atom (0.41 eV in 14 cases, against a mark of 8%), and by 28% in the four with a halogen. On those 14, rev-vdW-DF2 erred by 12% and RPBE by 5%. They take the lowest calculated coverage, which can be below the measured one. In r²SCAN+rVV10, eight changes of a work function, ionisation energy or electron affinity were off by a mean 38% (0.51 eV, against a mark of 25%), and 11 of 12 measured signs were right. The largest error was 87% (2.6 eV), for O on diamond, where the search found a rebuilt layer that the real surface needn't have. No binding energy was checked on a semiconductor. Against nine measured enthalpies of reactions among main-group gases, the bare electronic energies were off by a mean 2% (0.16 eV) in r²SCAN+rVV10, 8% in RPBE, 5% in rev-vdW-DF2 and 2% in HSE06. Against four of tungsten's fluorides, which also lack spin–orbit coupling, r²SCAN+rVV10 overbound by a mean 7% (0.9 eV). Removal energies haven't been checked against measurements, and aren't etch rates. They can jump by several eV between coverages, with how well the hole heals. Of about 1,600 whose remaining atoms another calculation also reached, a fifth were over 10% lower with the rest in its lowest known form. RPBE's removal energies can be far below the others'. In one test each on Si, TiN and HfO₂, relaxing the slabs in RPBE at its own volume raised them by 1, 5 and 19% (up to 0.65 eV), which closed under a fifth of that difference. A second search, twice as hard and from another seed, ended over 0.05 eV a cell above or below the first in 3 of 78 plain overlayers, and in 33 of 76 rebuilt layers. Those 33 differed by a median 3% of the mean reaction energy (0.04 eV), and four by over 10%. On the same structures and one k-point, VASP differed from our DFT code by a mean 0.7% in both 173 reaction energies (0.01 eV) and 100 removal energies (0.03 eV). Lower structures can still have been missed. A rebuilt layer's shift of levels depends on the structure that its search ended in, which all the methods share. In 76 such layers a second search moved it by a mean 22% (0.24 eV) in r²SCAN+rVV10, and by up to 2 eV, with a change of sign. It moved 78 plain overlayers' shifts by a mean 4%, and seven of those by 0.05 to 0.5 eV.", "lowest_structure_in_r²SCAN+rVV10": "Back bonds broken in the cell: 2. Added atoms that lie beneath a neighbour: 0.", "reaction_energies_eV (negative is downhill)": [{"reaction": "1/2 H₂(g) → H(surface)", "mean_from_the_starting_surface": {"r²SCAN+rVV10": -1.58, "RPBE": -1.35, "rev-vdW-DF2": -1.46, "HSE06": -1.6}, "methods_on_its_sign": "they agree", "mean_from_16_to_20_in_the_cell": {"r²SCAN+rVV10": 0.11, "RPBE": 0.38, "rev-vdW-DF2": 0.2, "HSE06": 0.16}}, {"reaction": "H(g) → H(surface)", "mean_from_the_starting_surface": {"r²SCAN+rVV10": -3.92, "RPBE": -3.64, "rev-vdW-DF2": -3.89, "HSE06": -3.86}, "methods_on_its_sign": "they agree"}], "taking_off_an_atom": {"about": "The energy to take one atom of the surface into the gas, alone or with ligands from within 5 Å. PET-MAD-S ranked up to 12 unlike atoms that have enough within that reach, mostly with only their own and the nearest others, and DFT relaxed what the easiest of those left behind. That had no further search, so each value is an upper bound on its reaction's energy in this cell. A lone atom was taken from a modified site. Bonds and moves are net changes, since a like atom can drop into the hole. Only these products were tried.", "from_this_surface": [{"leaves_as": "CH₂(g)", "its_unpaired_electrons_in_r²SCAN+rVV10": 2, "energy_eV": {"r²SCAN+rVV10": 5.94, "RPBE": 5.06, "rev-vdW-DF2": 5.98, "HSE06": 6.2}, "methods_on_the_sign": "they agree", "bonds_cut": {"C–C": 2}, "its_ligands": "It had 2 of its 2 ligands already.", "atoms_tried": 12, "largest_move_of_the_rest_Å": 0.53}, {"leaves_as": "CH₄(g)", "its_unpaired_electrons_in_r²SCAN+rVV10": 0, "energy_eV": {"r²SCAN+rVV10": 0.81, "RPBE": -0.6, "rev-vdW-DF2": 0.55, "HSE06": 0.77}, "methods_on_the_sign": "they disagree, though the two with dispersion agree", "bonds_cut": {"C–C": 2, "C–H": 2}, "net_bonds_gained_by_the_rest": {"C–C": 1}, "its_ligands": "It had 2 of its 4 ligands, and took 2 from other atoms.", "atoms_tried": 12, "largest_move_of_the_rest_Å": 0.58}], "from_the_starting_surface": [{"leaves_as": "C(g)", "its_unpaired_electrons_in_r²SCAN+rVV10": 2, "energy_eV": {"r²SCAN+rVV10": 9.87, "RPBE": 9.75, "rev-vdW-DF2": 10.45, "HSE06": 10.34}, "methods_on_the_sign": "they agree", "bonds_cut": {"C–C": 3}, "atoms_tried": 3, "largest_move_of_the_rest_Å": 0.55, "doubts": ["Some of these results are doubtful; see the notes after them."], "notes_on_the_results": {"doubts": ["In r²SCAN+rVV10 the program warned of: unconfirmed state.", "In RPBE the program warned of: unconfirmed state.", "In rev-vdW-DF2 the program warned of: unconfirmed state."]}}]}, "the_modified_layer": {"about": "All in r²SCAN+rVV10, as means over each group. For the surface's own atoms, two numbers are the values before and after the modification. Bonds are judged by distance. A back bond joins two of the starting surface's atoms, other than H and terminal groups, and counts as broken once it's 25% longer or another atom has gone into it. ICOHP (more negative for a stronger covalent bond, and not a bond energy) and the bond order ICOBI come from our DFT code's own, still provisional projection, and compare only between bonds of the same elements. Bader's charges are left out where their basins are in doubt. Löwdin's depend on the projection, and show only trends.", "added_atoms": [{"atoms": "20 H, bonded to 1 C", "height_over_those_Å": 0.87, "Bader_charge_e": -0.03, "Löwdin_charge_e": 0.16, "H–C": {"length_Å": 1.086, "ICOHP_eV": -8.74, "ICOBI": 0.92}}], "lowest_and_highest_added_atom_over_the_starting_top_Å": [0.61, 1.12], "mean_distance_to_the_nearest_like_added_atom_Å": {"H": 1.94}, "the_surface's_atoms": [{"atoms": "12 C, bonded to 1 H of the added atoms", "rise_Å": 0.08, "Bader_charge_e": [-0.04, 0.01], "change_of_Löwdin_charge_e": -0.15, "size_of_the_Hirshfeld_moment_μB": [0.26, 0], "back_bonds_an_atom": {"before": 3.0, "kept": 3.0}, "kept_back_bonds": {"to": "C", "length_Å": [1.469, 1.563], "ICOHP_eV": [-12.84, -10.15], "ICOBI": [1.185, 0.959]}}, {"atoms": "4 C, bonded to 2 H of the added atoms", "rise_Å": 0.18, "Bader_charge_e": [-0.04, 0.03], "change_of_Löwdin_charge_e": -0.31, "size_of_the_Hirshfeld_moment_μB": [0.26, 0], "back_bonds_an_atom": {"before": 3.0, "kept": 2.0, "broken": 1.0}, "kept_back_bonds": {"to": "C", "length_Å": [1.506, 1.528], "ICOHP_eV": [-11.5, -10.74], "ICOBI": [0.982, 0.982]}}], "broken_back_bonds_in_the_cell": 2, "the_cell's_net_and_summed_absolute_moments_μB": {"before": [0.0, 4.2]}}, "levels_eV": {"about": "The edges are the highest filled and lowest empty levels on the mesh, from the vacuum over the top face. The whole slab's are often states of its untreated back. They are a thin slab's, which may be surface states, and aren't the bulk's ionisation energy or electron affinity.", "edges": {"r²SCAN+rVV10": {"before": {"whole_slab": [-5.97, -4.09]}, "after": {"whole_slab": [-4.28, -0.42]}}, "HSE06": {"before": {"whole_slab": [-6.35, -3.8]}, "after": {"whole_slab": [-4.76, -0.52]}}}, "rise_of_the_vacuum_level_over_the_held_atoms'_potential": {"r²SCAN+rVV10": -2.75, "RPBE": -2.72, "rev-vdW-DF2": -2.76, "HSE06": -2.81}}, "other_structures": {"others_that_r²SCAN+rVV10_relaxed_to_within_0.01_to_0.2_eV_a_cell": 0}, "structure": {"about": "Relaxed in r²SCAN+rVV10, in Cartesian Å, and without its 64 deepest atoms.", "cell": [[10.062, 0.0, 0.0], [0.0, 10.062, 0.0], [0.0, 0.0, 27.0]], "added": ["H 5.05 3.76 10.15", "H 7.53 3.76 10.15", "H 7.53 1.28 10.13", "H 5.05 1.28 10.13", "H 5.02 8.80 10.12", "H 7.55 8.80 10.12", "H 2.51 8.69 10.12", "H 0.01 8.69 10.12", "H 7.55 6.31 10.10", "H 0.01 6.43 10.10", "H 2.51 6.43 10.10", "H 5.03 6.31 10.10", "H 0.02 3.27 10.08", "H 2.50 3.27 10.08", "H 2.50 1.81 10.04", "H 0.02 1.81 10.04", "H 2.56 4.88 9.67", "H 10.01 4.88 9.67", "H 10.01 0.20 9.64", "H 2.56 0.20 9.64"], "others": ["C 10.05 3.91 9.21", "C 2.52 3.91 9.21", "C 10.06 1.17 9.18", "C 2.52 1.17 9.18", "C 7.55 3.35 9.14", "C 5.03 3.35 9.14", "C 7.55 1.71 9.12", "C 5.03 1.71 9.12", "C 7.55 8.38 9.11", "C 5.03 8.38 9.11", "C 7.55 6.75 9.10", "C 5.03 6.76 9.10", "C 2.52 8.35 9.08", "C 0.00 8.35 9.08", "C 0.00 6.78 9.06", "C 2.52 6.78 9.06", "C 1.26 3.83 8.36", "C 3.77 3.76 8.34", "C 8.81 3.76 8.34", "C 1.26 1.25 8.33", "C 6.29 3.71 8.33", "C 8.81 1.32 8.32", "C 3.77 1.32 8.32", "C 6.29 8.74 8.31", "C 6.29 1.37 8.30", "C 3.78 8.74 8.29", "C 8.80 8.74 8.29", "C 6.29 6.40 8.29", "C 1.26 8.73 8.28", "C 3.78 6.41 8.27", "C 8.80 6.41 8.27", "C 1.26 6.41 8.26", "C 6.29 5.04 7.50", "C 6.29 0.01 7.49", "C 8.78 5.05 7.47", "C 3.80 5.05 7.47", "C 3.80 10.06 7.47", "C 8.78 10.06 7.47", "C 1.26 5.07 7.45", "C 1.26 10.04 7.45", "C 1.26 2.56 7.45", "C 8.85 2.56 7.38", "C 3.73 2.56 7.38", "C 6.29 2.56 7.33", "C 6.29 7.59 7.30", "C 3.78 7.59 7.29", "C 8.80 7.59 7.29", "C 1.26 7.59 7.28", "C 5.04 5.05 6.56", "C 7.54 5.05 6.56", "C 5.04 0.00 6.56", "C 7.54 0.00 6.56", "C 10.06 5.05 6.56", "C 2.52 5.05 6.56", "C 10.06 10.06 6.55", "C 2.52 10.06 6.55", "C 0.02 2.55 6.52", "C 2.50 2.56 6.52", "C 5.02 2.56 6.49", "C 7.56 2.56 6.49", "C 5.04 7.59 6.45", "C 7.54 7.59 6.45", "C 10.06 7.59 6.44", "C 2.52 7.59 6.44", "C 0.01 1.27 5.69", "C 2.51 1.27 5.69", "C 5.03 1.26 5.69", "C 7.55 1.26 5.69", "C 5.04 6.29 5.67", "C 7.54 6.29 5.67", "C 10.06 6.29 5.67", "C 2.52 6.29 5.67", "C 0.01 3.81 5.58", "C 2.51 3.81 5.58", "C 5.03 3.81 5.58", "C 7.55 3.81 5.58", "C 5.04 8.85 5.56", "C 7.54 8.85 5.56", "C 10.06 8.84 5.55", "C 2.52 8.84 5.55"]}, "run_times": ["r²SCAN+rVV10 relaxation of the starting surface in our DFT code, with other functionals' single points (144 atoms): 2,129 s on 16 vCPUs (AMD EPYC).", "r²SCAN+rVV10 relaxations of a gas in our DFT code, with other functionals' single points, 5 runs (1 to 5 atoms): 29 to 404 s each on 8 vCPUs (AMD EPYC).", "relaxations with the treatment undone, on the learned potential PET-MAD-S (1.6): 64 s on 16 vCPUs (Intel Xeon).", "r²SCAN+rVV10 relaxations of the surfaces that products leave behind, in our DFT code, with other functionals' single points, 2 runs (143 to 159 atoms): 2,697 to 2,890 s each on 16 vCPUs (AMD EPYC).", "HSE06 single points in our DFT code, from r²SCAN+rVV10's states, 2 runs (143 to 159 atoms): 88 to 202 s each on one H200.", "basin hopping on the learned potentials PET-MAD-XS and PET-MAD-S (1.6), 2 runs (164 atoms): 7,942 to 13,991 s each on 16 vCPUs (AMD EPYC).", "random changes to structures, with no calculation: 20 s on 4 vCPUs (AMD EPYC).", "relaxations with a learned potential, and not DFT, 2 runs (164 atoms): 1 to 26 s each on one shared H100.", "r²SCAN+rVV10 relaxations of a coverage's candidates in our DFT code, with other functionals' single points (164 atoms): 3,233 s on 16 vCPUs (AMD EPYC)."]}